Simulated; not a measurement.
{"formula": "U4TiO4Se4", "space_group": "C2/m", "property": "band gap", "method": {"name": "HSE06, without phonons or spin–orbit coupling", "program": "dft", "known_error": "We have no test on such magnets, and in our tests on four magnetic dioxides of actinides HSE06 missed the measured gap by 0.3 eV on average."}, "notes": ["The least direct gap is taken within one spin.", "HSE06's band edges were sought on its k-mesh, at points where the ground state's bands lie at or near their edges, and where its own levels pointed to a narrower gap. So a place that symmetry doesn't fix is usually taken from those bands, and is only rough.", "HSE06 can hold up moments and open a false gap in a compound that is really a metal, as many with one d electron or a mixed valence are.", "HSE06 with spin–orbit coupling isn't set up here for magnets.", "Spin–orbit coupling, which is left out, splits a partly filled f shell, and may change this gap markedly.", "Coordinates of k are in the reciprocal axes of the conventional cell.", "The remaining notes are on the crystal's structure and ground state.", "A partly filled 5f shell has several states in r²SCAN, and a calculation can end in one that is up to 0.1 eV per atom above the lowest, with another gap and another ranking of the magnetic orders.", "The ground state's moments on uranium are the spins alone, without the orbital moments that spin–orbit coupling brings. The real moments on uranium, and their order, may be quite different, or they may vanish.", "r²SCAN puts the filled 5f levels of uranium too high and the empty ones too low, which can close a gap, and then makes its magnetic order unreliable.", "Without a U, r²SCAN can turn an insulating sulfide or selenide with moments into a metal, as r²SCAN did GaV₄S₈ in our tests, though most such metals had no gap in HSE06 either.", "r²SCAN can give a metal moments that are too large, or that the real one lacks, and can choose the wrong order."], "caution": "Some of these results are doubtful; see the notes after them.", "values": {"band_gap_eV": 0.17, "gap_type": "indirect", "valence_top_at": "zone-boundary point k = (0.5, 0.5, −0.5)", "conduction_bottom_at": "Γ", "least_direct_gap_eV": 0.44, "least_direct_gap_at": "near k = (0.01, 0.32, 0.49)", "band_gap_with_spin_orbit_eV": null}, "structure": {"cell": {"a": 16.157, "b": 3.845, "c": 9.639, "beta": 118.32}, "sites": [["U", "4i", 0.2232, 0, 0.3126], ["U", "4i", 0.4788, 0, 0.6742], ["Ti", "2a", 0, 0, 0], ["O", "4i", 0.051, 0, 0.2311], ["O", "4i", 0.3164, 0, 0.5884], ["Se", "4i", 0.1169, 0, 0.6313], ["Se", "4i", 0.3768, 0, 0.978]], "relaxed_in": "r²SCAN", "starting_structure": "a guess, made by putting other elements into another crystal's structure, and relaxing or resizing it with learned potentials"}, "ground_state": {"method": "r²SCAN", "program": "dft", "energy_above_hull_meV_per_atom": 2, "band_gap_eV": 0.0, "band_gap_with_spin_orbit_eV": 0.0, "magnetic_order": "ferromagnetic", "kind_of_order_is_decided_in_this_method": false}, "notes_on_the_results": {"notes": ["Both edges belong to the majority spin.", "HSE06's state is the lower of two that were found with the d or f orbitals filled differently, by 4 meV per atom.", "The remaining notes are on the crystal's structure and ground state.", "The magnetic order is undecided, since the lowest states are too close to rank with confidence."]}, "run_times": {"this_property": ["HSE06 single point with band energies (13 atoms, 81 k-points, bands at 12 k-points, spin-polarised): 42 min on 16 vCPUs (Intel Xeon).", "HSE06 single point with band energies, 4 runs (13 atoms, 81 k-points, spin-polarised): from 50 min (bands at 15 k-points) to 83 min (bands at 12 k-points) on 32 vCPUs (Intel Xeon), summing to 4.3 h.", "PBEsol+U single point, with its SCF unconverged (13 atoms, 12 k-points, spin-polarised): 3.3 min on 4 vCPUs (Intel Xeon).", "PBEsol+U single point, 2 runs (13 atoms, 12 k-points, spin-polarised): 6.3 to 7.0 min each on 4 vCPUs (Intel Xeon).", "PBEsol+U search for the lowest filling of the orbitals (13 atoms, 12 k-points, spin-polarised, light settings): 19 min on 4 vCPUs (Intel Xeon).", "Together these used 151 vCPU-hours."]}}